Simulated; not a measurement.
{"formula": "MgTiIr4Zn2", "space_group": "P4/mmm", "property": "relaxed structure and formation energy", "method": {"name": "r²SCAN", "program": "our DFT code", "known_error": "On alloys and other crystals with few anions or none in our tests, it missed measured formation enthalpies by 0.05 eV per atom and volumes by 1.5% on average. Its competing phases and elements may have used any of our builds. Put on one zero, their energies agreed within 0.13 meV per atom in nine of ten, but about one magnetic run in fifty ended in another state."}, "notes": ["A learned potential took the relaxation's first steps, and DFT finished it. No distortion of lower symmetry was looked for, except any that an order of spins or orbitals brings, so the crystal may be unstable against one.", "The values with spin–orbit coupling rest on a further run, with no atom moved. All the others leave it out. In our tests on six compounds, our DFT code and VASP differed by 0.01 eV per atom on average in the coupling's effect on the formation energy.", "The hull is built from a list of measured and predicted phases of these elements, in the same method. Most of those were relaxed by a learned potential and then loosely by DFT, which in a few left the potential's cell as it was.", "In our tests the cohesive energies of 22 transition metals missed by 0.4 eV per atom on average, and a compound carries its elements' errors in proportion.", "The states at the Fermi level are averaged over about 0.1 eV.", "A label such as Zn1 counts that element's sites, in the structure's order.", "The formation energy is relative to hcp Mg, ω-Ti (lower in r²SCAN than its usual form), fcc Ir and hcp Zn.", "Our list of phases has no other structure of this formula, so none was compared."], "structure": {"cell": {"a": 4.298, "c": 6.083}, "sites": [["Mg", "1a", 0, 0, 0], ["Ti", "1d", 0.5, 0.5, 0.5], ["Ir", "4i", 0, 0.5, 0.2527], ["Zn", "1b", 0, 0, 0.5], ["Zn", "1c", 0.5, 0.5, 0]], "relaxed_in": "r²SCAN", "before_relaxation": {"source": "a calculated one from the Open Quantum Materials Database", "space_group": "P4/mmm", "cell": {"a": 4.328, "c": 6.136}, "sites": [["Mg", "1a", 0, 0, 0], ["Ti", "1d", 0.5, 0.5, 0.5], ["Ir", "4i", 0, 0.5, 0.2534], ["Zn", "1b", 0, 0, 0.5], ["Zn", "1c", 0.5, 0.5, 0]]}}, "values": {"formation_energy_eV_per_atom": -0.546, "energy_above_hull_meV_per_atom": 31, "cohesive_energy_eV_per_atom": 5.28, "band_gap_eV": 0.0, "states_at_fermi_level_per_eV_per_atom": 0.34, "unenhanced_sommerfeld_coefficient_mJ_per_K2_per_mol_of_atoms": 0.8, "density_g_per_cm3": 14.36, "volume_Å3_per_atom": 14.05, "magnetic_order": "none", "formation_energy_with_spin_orbit_eV_per_atom": -0.526, "band_gap_with_spin_orbit_eV": 0.0, "states_at_fermi_level_with_spin_orbit_per_eV_per_atom": 0.34, "dimensions_of_bonding": 3, "is_polar": false, "nearest_neighbours_Å": {"Ir–Zn": 2.62, "Ti–Ir": 2.62, "Mg–Ir": 2.64}, "neighbours": {"Mg": "8 Ir at 2.64 Å and 6 Zn at 3.04 Å", "Ti": "8 Ir at 2.62 Å and 6 Zn at 3.04 Å", "Ir": "2 Ti at 2.62 Å, 4 Zn (2 at 2.62 and 2 at 2.64 Å), 2 Mg at 2.64 Å and 6 Ir (1 at 3.01, 4 at 3.04 and 1 at 3.07 Å)", "Zn1": "8 Ir at 2.62 Å, 4 Ti at 3.04 Å and 2 Mg at 3.04 Å", "Zn2": "8 Ir at 2.64 Å, 4 Mg at 3.04 Å and 2 Ti at 3.04 Å"}, "lowest_mixture_of_other_formulas": [{"formula": "Ir4Zn9", "space_group": "I4/mmm", "share_of_atoms": 0.361, "formation_energy_eV_per_atom": -0.305, "structure_is_from": "our own calculations"}, {"formula": "Mg2TiIr3", "space_group": "Cmmm", "share_of_atoms": 0.347, "formation_energy_eV_per_atom": -0.715, "structure_is_from": "Alexandria"}, {"formula": "TiIr3", "space_group": "Pm-3m", "share_of_atoms": 0.269, "formation_energy_eV_per_atom": -0.782, "structure_is_from": "the Materials Project"}, {"formula": "Mg2Ir3", "space_group": "C2/m", "share_of_atoms": 0.023, "formation_energy_eV_per_atom": -0.377, "structure_is_from": "the Materials Project"}], "energy_above_that_mixture_meV_per_atom": 31}, "notes_on_the_results": {"notes": ["No lower state came from starting with parallel spins."]}, "run_times": {"relaxation_and_ground_state": ["The learned potential PET-MAD, first guess at the structure, which DFT may not use (8 atoms): 10 s on 4 vCPUs (Intel Xeon).", "Our DFT code, r²SCAN single point, 5 runs (8 atoms): from 6 s (256 k-points, light settings) to 12 s (768 k-points) on 4 vCPUs (AMD EPYC), summing to 44 s.", "Our DFT code, r²SCAN relaxation (8 atoms, 360 k-points, 5 steps): 16 s on 4 vCPUs (AMD EPYC).", "Our DFT code, r²SCAN relaxation (8 atoms, 768 k-points, 4 steps): 10 s on 16 vCPUs (AMD EPYC).", "Our DFT code, r²SCAN single point with band energies (8 atoms, 392 k-points, bands at 193 k-points): 17 s on 4 vCPUs (AMD EPYC).", "Our DFT code, r²SCAN single point with density of states (8 atoms, 245 k-points, 1,960-point k-mesh for the density of states): 13 s on 4 vCPUs (AMD EPYC).", "Our DFT code, r²SCAN+SOC single point with density of states (8 atoms, 245 k-points, 1,960-point k-mesh for the density of states): 19 s on 16 vCPUs (AMD EPYC).", "Together these used 14 vCPU-minutes."]}}